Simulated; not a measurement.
{"formula": "Fe3Ga", "space_group": "P6_3/mmc", "property": "surface energy and work function", "of": {"face": "(0 0 0 1)", "termination": "Fe3Ga, with Fe3Ga at 2.11 Å beneath it as cut"}, "method": {"name": "r²SCAN on a slab", "program": "dft", "known_error": "In our r²SCAN tests on four faces of Fe and Ni, work functions were 0.25 to 1.0 eV too low, and Fe's mean surface energy matched measurement; other magnets' are untested."}, "notes": ["The slab was started in the crystal's magnetic order, and no other was tried at the face.", "The surface stress is rough: in our test on one face of a metal, it went from 0.8 to 1.9 N/m with the mesh and the thickness.", "The moments are sizes, for each element's outermost atoms, however deep those lie. Each is within a sphere whose radius is about 0.4 of its atom's shortest bond, so a change in that bond at the face changes the value by that alone.", "The cut breaks 26.0 Fe–Fe (2.55 Å) and 26.0 Fe–Ga (2.62 Å) bonds per nm², for the two new faces together.", "The slab is bare and stoichiometric. A learned potential (PET-OMat) chose its cut and starting positions, from which r²SCAN relaxed it. A reconstruction may have been missed, and no other thickness was tried.", "The remaining notes are on the crystal's structure and ground state.", "A real form can lie above another if it is made at high pressure or temperature. DFT can also misrank two forms, as r²SCAN puts rutile above anatase, and hcp Co above bcc.", "r²SCAN puts the magnetic metals Cr, Fe and Co too low in energy beside many of their compounds, so one that has been made can seem unstable, most of all where that element is among its competing phases.", "r²SCAN can give a metal moments that are too large, or that the real one lacks, and can choose the wrong order."], "values": {"surface_energy_J_per_m2": 1.87, "work_function_eV": 4.8, "tensile_surface_stress_averaged_over_directions_N_per_m": 2.1, "outer_atoms_move_out_from_slab_middle_A": {"Fe": -0.06, "Ga": 0.24}, "moment_within_spheres_of_topmost_atoms_μB": {"Fe": 2.87}, "their_moment_within_spheres_in_the_crystal_μB": {"Fe": 2.61}}, "structure": {"cell": {"a": 5.163, "c": 4.228}, "sites": [["Fe", "6h", 0.8405, 0.681, 0.25], ["Ga", "2c", "1/3", "2/3", 0.25]], "relaxed_in": "r²SCAN", "starting_structure": "a calculated one from the Materials Project", "slab": {"atoms": 24, "thickness_A": 12.7, "surface_cell": {"a": 5.16, "b": 5.16, "gamma": 120.0}}}, "ground_state": {"method": "r²SCAN", "program": "dft", "energy_above_hull_meV_per_atom": 38, "magnetic_order": "ferromagnetic"}, "notes_on_the_results": {"notes": ["The remaining notes are on the crystal's structure and ground state.", "The crystal lies 38 meV per atom above another structure of this formula, a measured one (COD 1525358) in space group Pm-3m."]}, "run_times": {"this_property": ["The learned potential PET-OMat, first guess at the structure, which DFT may not use (8 atoms): 9 s on 4 vCPUs (AMD EPYC).", "The learned potential PET-OMat, screening and relaxations of candidate slabs, 3 runs (at most 96 atoms): from 21 s (1 face) to 76 s (12 faces) on 16 vCPUs (AMD EPYC), summing to 2.3 min.", "r²SCAN relaxation in a fixed cell, 3 runs (spin-polarised, cell with vacuum): from 26 s (24 atoms, 49 k-points, 5 steps) to 2.0 min (32 atoms, 49 k-points, 6 steps) on 16 vCPUs, summing to 3.3 min.", "r²SCAN single point, 6 runs (spin-polarised): from 16 s (8 atoms, 1,936 k-points) to 1.7 min (32 atoms, 121 k-points, cell with vacuum) on 16 vCPUs (AMD EPYC), summing to 4.4 min.", "Together these used 2.7 vCPU-hours.", "These runs were for 3 cuts of its faces together."]}}